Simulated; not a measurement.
{"formula": "LaY2PdPt2Sn3", "space_group": "Amm2", "property": "Bader charges", "method": {"name": "r²SCAN, with Bader's analysis of the density", "program": "our DFT code", "known_error": "In our tests on over 100 crystals, our DFT code's and VASP's mean charges of an element differed by 0.01 e in the median, and by about 0.3 e at most, in perchlorates, where our DFT code's match a calculation with all the electrons."}, "notes": ["A Bader charge is not an oxidation state: in a salt it's usually smaller, and in an alloy it also counts how the atoms share the space.", "Our own script averages the atoms' charges, and gives any maximum of the density on a bond between two like atoms of a non-metal or metalloid to those atoms.", "Electrons between the atoms, as in an electride, count as an atom's unless the density has a maximum there.", "The values leave out spin–orbit coupling."], "structure": {"cell": {"a": 4.087, "b": 13.117, "c": 7.542}, "sites": [["La", "2a", 0, 0, 0], ["Y", "4d", 0, 0.2052, 0.3825], ["Pd", "2a", 0, 0, 0.5808], ["Pt", "4e", 0.5, 0.1704, 0.0864], ["Sn", "2b", 0.5, 0, 0.3355], ["Sn", "4e", 0.5, 0.129, 0.7099]], "relaxed_in": "r²SCAN", "starting_structure": "a calculated one from the Open Quantum Materials Database"}, "values": {"mean_charges_e": {"La": 1.5, "Y": 1.75, "Pd": -1.07, "Pt": -1.76, "Sn": -0.14}, "mean_basin_volumes_Å3": {"La": 20.8, "Y": 15.6, "Pd": 21.5, "Pt": 28.3, "Sn": 24.0}}, "ground_state": {"method": "r²SCAN", "program": "our DFT code", "energy_above_hull_meV_per_atom": 15, "magnetic_order": "none"}, "run_times": {"this_property": ["Our DFT code, r²SCAN single point with Bader charges (9 atoms, 480 k-points): 53 s on 4 vCPUs (AMD EPYC)."]}}